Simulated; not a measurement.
{"formula": "TaTe5", "space_group": "Cmcm", "property": "electric field gradients and quadrupole couplings", "method": {"name": "r²SCAN+rVV10", "program": "dft", "known_error": "In our tests on 74 crystals, 83 quadrupole couplings of various elements lay typically 10% from the measured ones, and within 25% four times in five, though small ones can be far off."}, "notes": ["The gradients are for atoms at rest. Vzz is the tensor's principal value of largest size. A coupling is the size of eQVzz/h, for the isotope's tabulated quadrupole moment Q (Stone, IAEA, INDC(NDS)-0833, 2021). A site's number counts its element's sites in the structure's order.", "Spin–orbit coupling is left out, which can move the gradients at and beside Ta and Te. In our tests it moved some heavy elements' by next to nothing, and Bi's in Bi₂Se₃ by over half."], "caution": "Some of these results are doubtful; see the notes after them.", "structure": {"cell": {"a": 3.796, "b": 14.282, "c": 13.955}, "sites": [["Ta", "4c", 0, 0.1987, 0.25], ["Te", "4c", 0, 0.8477, 0.25], ["Te", "8f", 0, 0.2984, 0.0669], ["Te", "8f", 0, 0.4165, 0.6501]], "relaxed_in": "r²SCAN+rVV10", "starting_structure": "a calculated one from the Alexandria database"}, "values": {"sites": {"Ta": {"Vzz_1e21_V_per_m2": 5.2, "asymmetry": 0.53, "Vzz_axis": "along a", "isotope": "181Ta", "quadrupole_coupling_size_MHz": 399, "highest_NQR_line_MHz": 83.0}, "Te1": {"Vzz_1e21_V_per_m2": -20.2, "asymmetry": 0.44}, "Te2": {"Vzz_1e21_V_per_m2": -33.3, "asymmetry": 0.85}, "Te3": {"Vzz_1e21_V_per_m2": 45.5, "asymmetry": 0.2}}}, "ground_state": {"method": "r²SCAN+rVV10", "program": "dft", "energy_above_hull_meV_per_atom": 67, "magnetic_order": "none"}, "notes_on_the_results": {"notes": ["At Ta, a coarser mesh of k-points changes the gradient by 13%.", "By Löwdin's projections, Ta's d orbitals hold 4.08 electrons, and dxy + dx²−y² − (dxz + dyz)/2 − dz² is +0.05, with z along the axis of Vzz. These counts move charge from anions to cations, so they compare only between sites with like neighbours, and to about 0.03 electron. A positive imbalance makes Vzz more positive, but uneven p orbitals, which aren't counted, often outweigh it.", "At Te1, Te2 and Te3, a coarser mesh of k-points may change the gradient by up to a quarter, or by 0.04 × 10²¹ V/m² where it is small.", "Where the asymmetry is near 1, Vzz's sign and axis say little."]}, "run_times": {"this_property": ["r²SCAN+rVV10 single point with electric field gradients, 2 runs (12 atoms): 17 s (324 k-points) and 26 s (640 k-points) on 16 vCPUs (AMD EPYC).", "r²SCAN+rVV10 single point (12 atoms, 324 k-points): 24 s on 16 vCPUs (AMD EPYC).", "Together these used 18 vCPU-minutes."]}}